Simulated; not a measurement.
{"material": "amorphous Zr₀.₉Ga₀.₁O₁.₉₅ on GaN", "family": "amorphous insulators on GaN and silicon carbide", "design": {"channel": "GaN", "host": "Zr", "guest": "Ga", "share": 0.1, "nitrogen": 0}, "what": "one cell of amorphous Zr₀.₉Ga₀.₁O₁.₉₅", "formula": "Ga4Zr31O68", "method": "Quenched from the melt with the learned potential PET-MAD, which also gave the vibrations, and relaxed with its cell in r²SCAN (our DFT code). The gap with vibrations is from one snapshot, so its difference from the gap at rest is noisy. A gap is at Γ. It passes over one filled level for every 20 anions, and up to as many empty ones that are spread over fewer than ten atoms. The optical permittivity is from r²SCAN in VASP.", "check_against_measurements": {"summary": "Barriers for holes were compared with 18 photoemission values from three groups, mostly of simple oxides on GaN. A change of insulator within one group's values was 0.63 eV off, against 1.03 eV for predicting no change, but among the metal oxides alone it was hardly better than predicting no change. Barriers for electrons failed the same check (1.6 eV off, no better than no change), and oxynitrides, the interface's own dipole and the other properties are unchecked.", "properties": {"barrier for holes": {"bar": "missed, with an error in a change of 0.63 eV, where 0.5 was allowed and predicting no change gives 1.03", "least_change_taken_as_resolved": "0.65 eV"}}, "failed": {"barrier for electrons": "an error in a change of 1.63 eV, against a bar of 0.50 and 1.60 for predicting no change"}}, "known_limit": "Against 12 measured cases on GaN and SiC, ten of this method's conduction edges were within about 0.8 eV, as often high as low. MgO's was about 3 eV too low, and that of an oxide of Al and Ti 1.5 eV too high. So a change in the barrier for electrons between insulators was no better than predicting none.", "caveats": ["By our own rule, a cell is partly crystallised if its cations' strongest Bragg peak is over half a perfect crystal's. Glassy ones have 0.15 to 0.4 of it, and some lie between.", "The hybrid's gaps of these glasses can miss those of real films by about 2 eV either way. Silica's is 9.9 eV against a measured 8.9 (Afanas'ev and Stesmans, 2000), and MgO's barriers on GaN are 2.3 eV for holes and 0.1 for electrons, against a measured 1.2 and 2.8 (Supardan and colleagues, 2019)."], "quench_ps": 14.1, "partly_crystallised": false, "density_g_cm3": 5.179, "optical_permittivity_zz": 4.426, "gap_ev": {"r2scan": 4.214, "hse06": 5.286, "dielectric_dependent_pbe0": 5.825, "dielectric_dependent_pbe0_with_vibrations": 5.568}, "cations": {"Ga": {"anions_around": 5.0, "median_bond_angstrom": 1.911}, "Zr": {"anions_around": 6.452, "median_bond_angstrom": 2.135}}, "largest_force_left_ev_angstrom": 0.041, "structure_from_learned_potential": {"lattice_angstrom": [[11.041, 0.0, 0.0], [0.0, 11.041, 0.0], [0.0, 0.0, 11.041]], "sites_fractional": [["O", 0.6188, 0.2461, 0.8935], ["O", 0.9831, 0.3209, 0.0293], ["O", 0.5938, 0.5478, 0.4049], ["O", 0.3108, 0.4262, 0.0819], ["Zr", 0.0597, 0.8859, 0.2668], ["Zr", 0.5569, 0.3494, 0.7679], ["O", 0.0533, 0.4276, 0.4633], ["Zr", 0.3881, 0.5777, 0.4474], ["O", 0.6884, 0.364, 0.2539], ["O", 0.3093, 0.5848, 0.916], ["Zr", 0.444, 0.8585, 0.0011], ["O", 0.6246, 0.5818, 0.12], ["Zr", 0.8736, 0.1099, 0.3796], ["O", 0.1582, 0.1919, 0.1682], ["O", 0.2193, 0.9354, 0.3808], ["Zr", 0.8489, 0.8283, 0.4793], ["Zr", 0.1261, 0.0584, 0.5579], ["Zr", 0.1216, 0.3066, 0.3202], ["O", 0.4089, 0.0537, 0.2358], ["Zr", 0.9133, 0.9857, 0.793], ["O", 0.447, 0.756, 0.3874], ["Zr", 0.578, 0.9738, 0.2698], ["O", 0.1526, 0.4024, 0.8497], ["Ga", 0.3105, 0.4162, 0.9021], ["O", 0.3659, 0.4057, 0.4703], ["O", 0.1282, 0.7151, 0.2358], ["O", 0.8031, 0.2391, 0.5056], ["O", 0.4881, 0.2683, 0.152], ["O", 0.9102, 0.0174, 0.2252], ["O", 0.2771, 0.7848, 0.0515], ["Zr", 0.4854, 0.4475, 0.1229], ["O", 0.929, 0.7666, 0.3251], ["O", 0.7668, 0.9991, 0.4975], ["Zr", 0.3992, 0.9948, 0.7284], ["O", 0.0291, 0.1914, 0.4576], ["O", 0.3167, 0.0741, 0.5633], ["O", 0.9431, 0.2565, 0.2561], ["O", 0.815, 0.4921, 0.9912], ["O", 0.1724, 0.2543, 0.633], ["O", 0.9549, 0.5876, 0.7628], ["Zr", 0.3252, 0.1771, 0.0989], ["Zr", 0.8507, 0.3958, 0.1475], ["Zr", 0.6928, 0.3987, 0.4448], ["Ga", 0.6469, 0.2098, 0.1799], ["O", 0.5897, 0.3113, 0.569], ["O", 0.3818, 0.3889, 0.7367], ["O", 0.3279, 0.85, 0.8372], ["Zr", 0.3472, 0.2692, 0.5824], ["O", 0.515, 0.7159, 0.9076], ["Zr", 0.1777, 0.9323, 0.9442], ["Zr", 0.6535, 0.1068, 0.5951], ["O", 0.0851, 0.9533, 0.1011], ["O", 0.2948, 0.242, 0.9277], ["O", 0.7517, 0.7034, 0.8325], ["O", 0.8915, 0.5145, 0.2779], ["O", 0.4154, 0.5765, 0.2416], ["O", 0.7091, 0.7297, 0.5643], ["O", 0.7512, 0.0884, 0.7466], ["Zr", 0.6585, 0.5909, 0.9298], ["Zr", 0.9576, 0.3257, 0.5808], ["O", 0.9575, 0.6763, 0.5361], ["O", 0.003, 0.1018, 0.6851], ["O", 0.5411, 0.8243, 0.1542], ["Ga", 0.2525, 0.8128, 0.4971], ["O", 0.6717, 0.8242, 0.3581], ["O", 0.1347, 0.877, 0.6005], ["O", 0.819, 0.4636, 0.5571], ["O", 0.7821, 0.2169, 0.0797], ["Zr", 0.1312, 0.221, 0.814], ["Zr", 0.5796, 0.6811, 0.2682], ["O", 0.5076, 0.9985, 0.4415], ["O", 0.9624, 0.3256, 0.7615], ["O", 0.9888, 0.9673, 0.4372], ["O", 0.5762, 0.9499, 0.6544], ["O", 0.3277, 0.0177, 0.0155], ["O", 0.606, 0.0537, 0.1027], ["Zr", 0.0336, 0.5961, 0.3591], ["O", 0.0522, 0.0926, 0.9227], ["O", 0.2209, 0.6563, 0.4521], ["Zr", 0.2187, 0.608, 0.1033], ["O", 0.8898, 0.8542, 0.6681], ["Zr", 0.0518, 0.7357, 0.695], ["O", 0.4821, 0.169, 0.692], ["O", 0.8406, 0.0142, 0.9613], ["O", 0.2289, 0.0553, 0.7793], ["O", 0.2658, 0.2094, 0.3949], ["O", 0.5174, 0.4535, 0.9391], ["Zr", 0.7919, 0.6158, 0.6794], ["Zr", 0.5483, 0.8176, 0.5312], ["Zr", 0.368, 0.6793, 0.7712], ["Zr", 0.9615, 0.1311, 0.085], ["O", 0.6861, 0.1217, 0.3172], ["Ga", 0.3459, 0.0546, 0.3887], ["O", 0.0716, 0.5791, 0.0156], ["O", 0.1467, 0.4779, 0.2551], ["O", 0.6717, 0.4951, 0.7596], ["O", 0.045, 0.8518, 0.8433], ["O", 0.3752, 0.8456, 0.6095], ["Zr", 0.6717, 0.0836, 0.9324], ["O", 0.2085, 0.6549, 0.7002], ["Zr", 0.988, 0.465, 0.9022], ["O", 0.525, 0.9824, 0.8811], ["O", 0.4649, 0.6386, 0.6085]]}, "structure_after_r2scan": {"lattice_angstrom": [[11.18, 0.151, -0.279], [0.151, 10.926, -0.096], [-0.279, -0.096, 11.021]], "sites_fractional": [["O", 0.6244, 0.2415, 0.8754], ["O", 0.969, 0.3157, 0.0233], ["O", 0.5929, 0.5539, 0.4105], ["O", 0.3192, 0.4105, 0.0792], ["Zr", 0.0513, 0.8839, 0.2697], ["Zr", 0.5582, 0.3574, 0.7627], ["O", 0.058, 0.4303, 0.4579], ["Zr", 0.3961, 0.5695, 0.4487], ["O", 0.6798, 0.3683, 0.2465], ["O", 0.3211, 0.5826, 0.9285], ["Zr", 0.45, 0.8781, 0.0011], ["O", 0.6259, 0.588, 0.1269], ["Zr", 0.8752, 0.1093, 0.3779], ["O", 0.1584, 0.1963, 0.1601], ["O", 0.214, 0.9384, 0.3776], ["Zr", 0.8458, 0.8248, 0.4764], ["Zr", 0.12, 0.0458, 0.5672], ["Zr", 0.1179, 0.3066, 0.3125], ["O", 0.4033, 0.0651, 0.2378], ["Zr", 0.916, 0.9825, 0.7927], ["O", 0.4359, 0.7567, 0.395], ["Zr", 0.5698, 0.9778, 0.2759], ["O", 0.1453, 0.4013, 0.8581], ["Ga", 0.3047, 0.4142, 0.8984], ["O", 0.4072, 0.398, 0.4911], ["O", 0.1294, 0.7157, 0.2379], ["O", 0.826, 0.2634, 0.4733], ["O", 0.4942, 0.2605, 0.1341], ["O", 0.9086, 0.0171, 0.2227], ["O", 0.2757, 0.7843, 0.055], ["Zr", 0.4963, 0.444, 0.1193], ["O", 0.9229, 0.7648, 0.3182], ["O", 0.7687, 0.0074, 0.5013], ["Zr", 0.3909, 0.0007, 0.7281], ["O", 0.0399, 0.1828, 0.4506], ["O", 0.3036, 0.0787, 0.5539], ["O", 0.942, 0.2515, 0.2458], ["O", 0.8173, 0.5006, 0.9956], ["O", 0.1581, 0.2683, 0.6362], ["O", 0.9576, 0.5908, 0.7639], ["Zr", 0.3219, 0.189, 0.0931], ["Zr", 0.8415, 0.3921, 0.1459], ["Zr", 0.6945, 0.3994, 0.4561], ["Ga", 0.6475, 0.2048, 0.1779], ["O", 0.6297, 0.2982, 0.5899], ["O", 0.3795, 0.3994, 0.743], ["O", 0.3294, 0.8531, 0.8402], ["Zr", 0.3292, 0.2727, 0.5853], ["O", 0.518, 0.7253, 0.915], ["Zr", 0.1767, 0.9145, 0.9606], ["Zr", 0.644, 0.0967, 0.5983], ["O", 0.0815, 0.9532, 0.1069], ["O", 0.2925, 0.2353, 0.9145], ["O", 0.7535, 0.7137, 0.8467], ["O", 0.9031, 0.5096, 0.2676], ["O", 0.4155, 0.5709, 0.24], ["O", 0.7099, 0.7331, 0.568], ["O", 0.7481, 0.0685, 0.752], ["Zr", 0.6613, 0.5989, 0.9378], ["Zr", 0.9692, 0.3331, 0.5755], ["O", 0.9671, 0.675, 0.5249], ["O", 0.9922, 0.1008, 0.6811], ["O", 0.5157, 0.8268, 0.1683], ["Ga", 0.2597, 0.8091, 0.4867], ["O", 0.6637, 0.8248, 0.3635], ["O", 0.1384, 0.862, 0.5909], ["O", 0.8189, 0.4748, 0.5625], ["O", 0.7708, 0.2076, 0.0734], ["Zr", 0.1208, 0.2182, 0.8135], ["Zr", 0.5705, 0.6827, 0.2714], ["O", 0.5062, 0.0086, 0.4475], ["O", 0.958, 0.3296, 0.7582], ["O", 0.9812, 0.9592, 0.4407], ["O", 0.5686, 0.9474, 0.6613], ["O", 0.3184, 0.0212, 0.0127], ["O", 0.6029, 0.0336, 0.0991], ["Zr", 0.0382, 0.5978, 0.3554], ["O", 0.053, 0.0868, 0.9195], ["O", 0.2288, 0.6469, 0.4536], ["Zr", 0.2264, 0.6047, 0.1095], ["O", 0.8931, 0.8442, 0.666], ["Zr", 0.0587, 0.7272, 0.6878], ["O", 0.4688, 0.1778, 0.6796], ["O", 0.8483, 0.0099, 0.962], ["O", 0.2172, 0.0574, 0.7529], ["O", 0.2721, 0.2305, 0.3903], ["O", 0.5345, 0.4534, 0.9432], ["Zr", 0.7889, 0.6251, 0.6937], ["Zr", 0.5432, 0.8124, 0.5398], ["Zr", 0.3711, 0.6771, 0.7796], ["Zr", 0.9631, 0.126, 0.0819], ["O", 0.685, 0.1207, 0.3162], ["Ga", 0.3366, 0.0633, 0.3861], ["O", 0.0792, 0.5779, 0.0176], ["O", 0.1574, 0.4755, 0.2553], ["O", 0.6686, 0.5074, 0.7636], ["O", 0.053, 0.8465, 0.8385], ["O", 0.3724, 0.8489, 0.612], ["Zr", 0.6777, 0.0823, 0.9342], ["O", 0.2144, 0.642, 0.7083], ["Zr", 0.9839, 0.4662, 0.9066], ["O", 0.5179, 0.996, 0.8785], ["O", 0.4673, 0.6399, 0.6148]]}, "run_times": ["r²SCAN and HSE06 on the channel's crystal in our DFT code (4 atoms): 11 s on 16 vCPUs (Intel Xeon).", "melt, quench and vibrations of the glass with PET-MAD, 6 runs (103 atoms): 2,707 to 3,228 s each on 4 vCPUs (AMD EPYC).", "r²SCAN relaxation of the glass in our DFT code, 6 runs (103 atoms): 132 to 308 s each on 16 vCPUs (AMD EPYC).", "levels of the glass in our DFT code, once with HSE06 and twice with dielectric-dependent PBE0, 6 runs (103 atoms): 269 to 403 s each on 16 vCPUs (AMD EPYC, Intel Xeon).", "melt and quench of the insulator on the channel with PET-MAD, 10 runs (286 atoms): 1,227 to 2,098 s each on 16 vCPUs (AMD EPYC).", "r²SCAN relaxation of the stack in our DFT code, 10 runs (376 atoms): 314 to 930 s each on 16 vCPUs (Intel Xeon)."]}